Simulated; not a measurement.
{"formula": "K2SrP4O12", "space_group": "I-4", "property": "point defect", "of": {"defect": "Ba on K's site"}, "method": {"name": "r²SCAN supercell at one k-point, searched from several starting structures in PBEsol, corrected for its size, and set against HSE06's band edges", "program": "VASP 6.6.1, with our DFT code for the band edges and the permittivity, and pydefect 0.10.1 for the correction", "known_error": "Twenty donors' levels were 0.15 eV from measured ones on average, but the seven deeper than 0.1 eV were 0.4 off and the worst 1.4; formation energies were 0.5 eV off for Schottky and Frenkel pairs, nearly all in halides, and a like calculation of neutral oxygen vacancies was 0.8 eV off."}, "notes": ["Charges from +1 to −1 were calculated, in a supercell of 76 atoms whose images lie 10.5 Å apart. There, at one k-point, VASP relaxed ten defect structures with PBEsol, and then, with r²SCAN, the best at each charge that the defect held. A relaxation stops, often at its first step in the second functional, once it is predicted to gain under 4 meV more in the first or 8 meV in the second, and that gain is counted. One that runs out of steps may have up to 50 meV left. The size correction (after Kumagai and Oba) uses a static permittivity of 5.5 to 6.1 by axis.", "This Ba has its usual valence at a charge of +1, so at −1 the last electrons may be trapped on the host's atoms beside it. Only the nearest neighbours are listed, so longer bonds may be left out. HSE06 often makes so wide a gap too narrow, by a few tenths of an eV or, in the widest, by over 2 eV, so levels may lie further from one edge or both than is given, and one just inside the true gap may be missed. The edges' error also passes into the formation energies of charged states, and of those with a shallow or localised carrier.", "The remaining notes are on the crystal's structure and ground state.", "The gap in r²SCAN is typically 20 to 30% too narrow, by our tests."], "structure": {"cell": {"a": 7.441, "c": 10.164}, "sites": [["K", "4e", 0, 0, 0.1737], ["Sr", "2c", 0, 0.5, 0.25], ["P", "8g", 0.1586, 0.2193, 0.5338], ["O", "8g", 0.0535, 0.8045, 0.5651], ["O", "8g", 0.1134, 0.6926, 0.0415], ["O", "8g", 0.1887, 0.7521, 0.3369]], "relaxed_in": "r²SCAN", "starting_structure": "a measured one from the Crystallography Open Database"}, "values": {"host_band_gap_eV": 7.64, "stable_charges": [1, -1], "transition_levels": [{"charges": "+1/-1", "above_valence_band_eV": 5.72, "below_conduction_band_eV": 1.92}], "formation_energy_with_fermi_level_at_valence_band_top_eV": {"+1": -3.51, "-1": 7.94}, "formation_energy_with_fermi_level_in_mid_gap_eV": 0.31, "growth_for_these_energies": {"favours_the_defect": "most", "chemical_potentials_from_elements_at_0_K_eV": {"Ba": -5.35, "K": -2.71}, "in_equilibrium_with": ["elemental P", "solid Ba₂P₂O₇ from the Materials Project", "solid BaP₂O₆ from the Materials Project", "solid BaSrP₂O₇ (structure by analogy)"]}}, "ground_state": {"method": "r²SCAN", "program": "our DFT code", "energy_above_hull_meV_per_atom": 0, "magnetic_order": "none"}, "notes_on_the_results": {"notes": ["Aligned by the mean electrostatic potential, HSE06's valence-band top lies 0.84 eV below r²SCAN's, and its conduction-band bottom 0.27 eV above r²SCAN's, whose gap is 6.53 eV with the supercell's settings. Unless it is said below, a deep level stays put while those edges move, so its depth changes by that edge's shift.", "The level (+1/−1) takes more than one electron at once (negative U), and there the charge 0 lies 1.03 eV higher.", "At a charge of +1, it has 10 O at 2.73 to 3.16 Å, where K had 10 O at 2.78 to 3.28 Å. At a charge of −1, it has 10 O at 2.71 to 3.21 Å and 1 P at 3.27 Å, where K had 10 O at 2.78 to 3.28 Å, and one P atom has moved 1.4 Å off its site.", "With the Fermi level at the valence-band top, the formation energy is 3.24 eV at a charge of 0. By these runs that charge is never stable.", "O₂ is taken as no richer than at 1000 K and 1 bar, and all else is at 0 K. With the Fermi level less than 3.51 eV above the valence-band top its energy is below zero, so it would form until it had pushed the Fermi level back."]}, "run_times": {"this_property": ["Our DFT code, r²SCAN single point (19 atoms, 45 k-points): 7 s on 4 vCPUs (Intel Xeon).", "Our DFT code, HSE06 single point with band energies (19 atoms, 16 k-points, bands at 1 k-point): 42 s on 16 vCPUs (Intel Xeon).", "Our DFT code, r²SCAN single point with band energies (19 atoms, 4×4×4 k-mesh, bands at 4 k-points): 13 s on 4 vCPUs (Intel Xeon).", "Our DFT code, r²SCAN DFPT Γ-point phonons, permittivity and Born charges with their ground state (19 atoms, 45 k-points): 7.2 min on 16 vCPUs (Intel Xeon).", "pydefect, finite-size charge corrections, 9 runs: 2 to 5 s each on 4 vCPUs (AMD EPYC), summing to 23 s.", "Its runs, timed or not, include those on the perfect crystal, and any on an element, but not those behind its hull of competing phases."]}}